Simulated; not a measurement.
{"film": "amorphous In–Zn oxide (In:Zn = 5:1)", "defect": "one added H", "method": "Plane-wave PAW DFT in VASP 6.6.1, with the potentials In_d, Ga_d_GW, Zn, O and H, at 450 eV, in a periodic amorphous cell of about 72 metal atoms, made self-consistent at the one k-point (¼, ¼, ¼). Each run begins with a rough one in PBEsol, which in a charged cell gives a BRMIX warning, as it starts from neutral atoms. Every run is a single point at a structure that r²SCAN relaxed in our DFT code, in a cell that a learned potential had quenched. A defect's structure is a minimum from a search about one site. It needn't be the lowest there, nor its charge the stable one. The cell has one defect for about 100 O, and a uniform background cancels any charge. Its O are matched to the perfect film's by the least movement, which also names any vacant site, and a distance from the defect is from the nearest of that site and its H. r²SCAN and LAK are meta-GGAs, and HSE06 is a screened hybrid. A quadrupole coupling, as NMR sees it, is C_Q = eQV_zz/h, where V_zz is the largest principal value in size of the electric field gradient at the nucleus, with the atoms at rest and no spin. η is that tensor's asymmetry, from 0 to 1, and near 1 the sign of C_Q means little. Q is 2.85783 for ²H, −25.58 for ¹⁷O, 772 for ¹¹⁵In, 107 for ⁷¹Ga and 122 for ⁶⁷Zn, in mb (Pyykkö, Mol. Phys. 116, 1328, 2018), the last good to 8%. The cores are frozen, so their polarisation is left out. The atoms described are any H, any hydroxyl's O, the nearest metal to any H on metal and, where electrons are trapped, the nearby metal or pair of metals whose spheres gain most s electrons in r²SCAN. Beside an H, those must also match the metals that hold the electrons in our DFT code. If that leaves no O or no metal, the most changed one is added, which is that within 4 Å whose 1s level the defect moves most, up or down. In, Ga and Zn count as bonded to O within 2.65, 2.35 and 2.5 Å, and to H within 2.45, 2.2 and 2.25, and H to O within 1.3.", "film's_making": "The film is modelled by 7 cubic, periodic and stoichiometric cells of 174 atoms, with no surface and no hydrogen of their own. A learned potential cooled each from a melt, at 30 K/ps from 1,900 to 700 K, at no pressure. Most compositions were cooled more slowly, but those like this one then tend to crystallise. 1 more of this film's cells was dropped for beginning to crystallise. r²SCAN relaxed the cells to zero pressure, though a cube keeps a shear stress of about 1 GPa, and aged them: it put a vacancy (neutral, and +2) or a proton at each O, or a hydride beside each metal atom, relaxed, undid that and relaxed again, and kept any form that was over 0.04 eV lower with no O–O or metal–metal bond. A wider search can still find lower ones. A sputtered or ALD film isn't made so, and its structure may differ.", "known_errors": "Against PySCF's r²SCAN with all electrons in 11 small molecules, the gradients at In, Ga and Zn were on average 10 to 12% too small with the usual potentials, and 2 to 4% with semicore ones, which free the next s and p shells. With either they were about 4% too small at O, and 3% too large at H. In four cells of amorphous InGaZnO₄, semicore potentials raised In's by 10%, Ga's by 9% and Zn's by 4%. No value here is corrected for that. In five defects' cells with the usual potentials, a cutoff of 600 eV or four k-points moved an element's in r²SCAN by under 1% on average. No larger cell was tried, and no second code has repeated a film.", "lab_check": "Against seven measured couplings of Zn, Ga and O in crystalline oxides and hydroxides, r²SCAN's median miss was 20%, which misses our bar of 15%, LAK's 20% and HSE06's 18%. r²SCAN's were 20 to 26% too small at three Ga, 43% at the one Zn, and up to 17% too large at three O. With semicore potentials, which we tried afterwards, its median miss was 18%. We found none at In or H, or in a film.", "series": "Quadrupole couplings: added H atoms in amorphous In–Zn oxide (In:Zn = 5:1)", "cell": {"name": "cell 5, site 153", "atoms_with_no_defect": "In60 Zn12 O102", "side_Å": 13.24, "film's_density_g/cm³": 6.63}, "charge": "+1", "hydrogen_is": "a hydroxyl", "atoms_within_4_Å_of_the_defect_or_described_below,_by_their_numbers_in_this_cell,_xyz_in_Å": "H 174: 0.00 0.00 0.00; O 153: -0.08 -0.45 -0.90; O 126: -0.38 0.81 1.29; In 42: -2.37 -0.06 -1.09; O 109: 2.13 -0.80 1.27; In 44: 1.14 -2.39 -0.68; In 29: 0.54 0.92 -2.59; In 18: -1.02 2.63 0.54; In 53: 1.33 0.57 2.60; In 45: -1.81 -0.26 2.43; O 173: 2.54 0.85 -1.85; O 128: 0.08 2.82 -1.69; O 144: -2.43 2.06 -0.90; O 159: -0.21 -3.27 0.65; In 1: 3.42 0.10 -0.12; O 103: -3.31 0.17 0.89; O 129: -1.49 0.11 -3.14; O 89: 0.08 -0.85 3.48; O 170: -2.99 -2.02 -0.64; O 157: 3.14 -1.75 -1.19; O 95: 0.05 -2.94 -2.41; O 84: -2.09 -2.25 2.30", "nuclei": [{"nucleus": "²H of atom 174", "is": "a hydroxyl's H", "neighbours_(and_how_many_O_each_metal_has)": "nearest O at 1.007 and 1.57 Å; its O has In at 2.26 Å (6 O), In at 2.30 Å (5 O), In at 2.33 Å (6 O)", "C_Q_MHz": {"r²SCAN": 0.177, "LAK": 0.173, "HSE06": 0.177}, "η": {"r²SCAN": 0.03, "LAK": 0.04, "HSE06": 0.03}}, {"nucleus": "¹⁷O of atom 153", "is": "a hydroxyl's O", "neighbours_(and_how_many_O_each_metal_has)": "In at 2.26 Å (6 O), In at 2.30 Å (5 O), In at 2.33 Å (6 O); H at 1.007 Å", "from_the_defect_Å": 1.01, "in_the_perfect_film": "In at 2.16 Å (6 O), In at 2.16 Å (6 O), In at 2.18 Å (6 O)", "moved_from_there_Å": 0.09, "in_the_perfect_film_in_r²SCAN": {"C_Q_MHz": 5.3, "η": 0.55}, "C_Q_MHz": {"r²SCAN": -2.82, "LAK": -3.12, "HSE06": -2.82}, "η": {"r²SCAN": 0.91, "LAK": 0.74, "HSE06": 0.97}}, {"nucleus": "¹¹⁵In of atom 29", "is": "the most changed metal within 4 Å", "neighbours": "O at 2.13, 2.15, 2.16, 2.18, 2.25 and 2.26 Å; nearest metal In at 3.20 Å", "from_the_defect_Å": 2.8, "in_the_perfect_film": "O at 2.13, 2.16, 2.17, 2.20, 2.20 and 2.28 Å; nearest metal In at 3.18 Å", "moved_from_there_Å": 0.05, "in_the_perfect_film_in_r²SCAN": {"C_Q_MHz": 52, "η": 0.62}, "C_Q_MHz": {"r²SCAN": -71, "LAK": -70, "HSE06": -75}, "η": {"r²SCAN": 0.74, "LAK": 0.77, "HSE06": 0.71}}], "other_atoms_within_4_Å": {"columns": "the atom (and its neighbours), its distance from the defect in Å, C_Q in MHz in the perfect film in r²SCAN, the same here in r²SCAN, LAK and HSE06, and η here in r²SCAN", "rows": ["O 126 (In3) 1.57 5.22 3.20 2.98 3.39 0.74", "In 42 (6 O) 2.61 196 244 243 256 0.66", "O 109 (In2Zn, was In3Zn) 2.61 3.15 3.32 3.15 3.49 0.49", "In 44 (5 O, was 6 O) 2.73 104 -165 -165 -175 0.19", "In 18 (5 O) 2.87 255 -244 -242 -257 0.37", "In 53 (5 O) 2.98 174 -249 -248 -265 0.63", "In 45 (5 O) 3.04 246 170 168 180 0.32", "O 173 (In4) 3.25 -3.24 -3.18 -3.00 -3.34 0.83", "O 128 (In3Zn) 3.29 2.10 2.43 2.33 2.52 0.59", "O 144 (In4) 3.31 2.36 2.26 2.19 2.35 0.95", "O 159 (In3) 3.34 5.30 5.63 5.30 5.93 0.54", "In 1 (5 O, was 4 O) 3.43 353 305 301 322 0.51", "O 103 (In3Zn) 3.44 3.22 2.95 2.83 3.08 0.61", "O 129 (In4) 3.48 2.09 -2.02 -1.90 -2.15 0.94", "O 89 (In4) 3.58 -1.78 1.75 1.59 1.91 0.79", "O 170 (In3Zn) 3.66 -1.93 -2.03 -1.87 -2.21 0.41", "O 157 (In4) 3.79 -2.69 -3.28 -3.15 -3.44 0.81", "O 95 (In3) 3.80 4.46 4.67 4.22 5.02 0.26", "O 84 (In3) 3.84 -2.98 -2.85 -2.64 -3.04 0.57"]}, "run_times": ["r²SCAN ground state, with core levels and field gradients, in VASP, 2 runs (174 to 175 atoms): 475 to 561 s each on 16 vCPUs (AMD EPYC).", "LAK ground state, with core levels and field gradients, in VASP (175 atoms): 561 s on 16 vCPUs (AMD EPYC).", "HSE06 ground state, with core levels and field gradients, in VASP (175 atoms): 2,855 s on 16 vCPUs (AMD EPYC)."]}